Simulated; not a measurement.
{"fragment": "cyclo[CCCH2CH2CHCHCH2CH]", "formula": "C8H9", "face": "Ru(0001)", "about": "Part of a network of reactions for the thermal atomic layer deposition of Ru on itself. The slab was cut from the crystal at rev-vdW-DF2's lattice (a = 2.711, c = 4.276 Å), and is 6.4 Å thick, with its lowest 50% of atoms held. In rev-vdW-DF2's tests of this slab with Cl, CO and an adatom, a finer k-mesh than the energies' moved an energy of adsorption by up to 0.01 eV (0.5%), a wider cell (where the site was the same) by 0.01 eV (0.6%), and more held layers by 0.07 eV (3.3%), where the percentages are of those energies' mean size.", "method": "Plane-wave PAW DFT. rev-vdW-DF2 made the structures and vibrations, from starts that learned potentials proposed, and r²SCAN+rVV10, optB88-vdW and RPBE are single points on those structures. optB88-vdW is close kin to rev-vdW-DF2, so their agreement shows little, and RPBE has no dispersion, so it binds large fragments too weakly. A star marks what is adsorbed. Each fragment is alone in its cell on a clean face, where a film that grows is crowded and rough. Energies are electronic, with no zero-point energy unless they say so. The slab is Ru64, with its lowest 32 atoms held, in a cell of 1.02 nm² by 25 Å, with a dipole correction. Its k-mesh is 2×2 shifted for structures and 3×3 shifted for energies, which are extrapolated from a Gaussian smearing of 0.2 eV. Each energy had a search for lower electronic states. rev-vdW-DF2's also tested for a magnet, and the other methods have spin only where it found one. Free molecules and solids were relaxed in rev-vdW-DF2 too, in cells and meshes of their own, and each method has one cutoff for them and the slab. Atoms count as bonded within 1.22 times the sum of their covalent radii plus 0.1 Å, and hollows of different stacking aren't told apart. Wavenumbers are with the slab held still, so by the reduced mass the stretch of a bond to one of its atoms is too low, by up to about half where that atom is much the lighter.", "search": "The learned potential PET-MAD relaxed 112 starts, which were made by docking it at random sites. It then tried 96 changes to the lowest. Another learned potential relaxed 144 more starts. DFT relaxed 2 of the proposed structures.", "known_errors": ["Against 9 binding energies of H, O and small molecules on Ru, Rh and Ir, derived from measurements, the mean absolute error was 0.33 eV (29% of the mean size) in rev-vdW-DF2, 0.49 (43%) in r²SCAN+rVV10, 0.33 (29%) in optB88-vdW and 0.29 (25%) in RPBE. In rev-vdW-DF2, all of them were too strong. RPBE's error is mostly that of NH₃ and two alkanes, which it binds too weakly or not at all. In rev-vdW-DF2, 7 differences between them of over 0.2 eV (0.61 on average) were 25% off, and 100% had the right sign. So rev-vdW-DF2 missed our pass mark (0.2 eV and 25%, with differences under 50% off and 85% right in sign). Trends between faces are barely tested. No measured case had a halogen, a precursor or a large ligand, or was on Mo or a compound.", "A random 75 early fragments were searched again, about three times as hard and from another seed. In rev-vdW-DF2 that found a state over 0.1 eV lower (3% of a mean formation energy) in 6 of them, by at most 0.8 eV. The larger ones among them had had about 50 to 65 starts on PET-MAD, where later ones have 112."], "first_starts_that_became_something_else_on_PET-MAD": {"cyclo[CCCCH2CH2CHCHCH2]* + H*": 2, "cyclo[CCCH2CH2CHCCH2CH]* + H*": 1, "cyclo[CCCH2CH2CCHCH2CH]* + H*": 1, "CHCH2CHCHCH2CH2CC*": 1}, "formation_energy_eV": {"reaction": "8 CH4(g) → cyclo[CCCH2CH2CHCHCH2CH]* + 11.5 H2(g)", "rev-vdW-DF2": 6.36, "r²SCAN+rVV10": 7.12, "optB88-vdW": 6.62, "RPBE": 9.57, "range": "3.21 eV, 43% of their mean size (0.76 eV without RPBE)", "signs": "agree"}, "in_rev-vdW-DF2": {"bonded": "C to 3 Ru (×2); C to 2 Ru; H to 1 Ru; C to 1 Ru (×2)", "bonds_to_the_slab_Å": {"C1–Ru(s)": [2.05, 2.18, 2.19], "C2–Ru(s)": [2.12, 2.17, 2.3], "C9–Ru(s)": [2.18, 2.37], "H10–Ru(s)": [1.89], "C11–Ru(s)": [2.2], "C16–Ru(s)": [2.18]}, "own_bonds_Å": {"C1–C2": 1.45, "C2–C3": 1.52, "C3–C6": 1.55, "C6–C9": 1.55, "C9–H10": 1.17, "C9–C11": 1.5, "C11–C13": 1.52, "C1–C16": 1.44, "C13–C16": 1.52}, "bader_charge_e": -0.94, "bader_charges_e": {"C1": -0.4, "C2": -0.33, "C3": 0.06, "C6": 0.04, "C9": -0.19, "C11": -0.13, "C13": 0.06, "C16": -0.09}, "work_function_eV": {"clean": 5.3, "with_it": 4.32}, "d_band_centre_of_the_bonded_atoms_when_clean_eV": -1.46, "largest_move_of_a_slab_atom_Å": 0.17, "wavenumbers_cm-1": "125 148 170 201 236 247 278 332 376 413 430 476 511 592 644 670 732 748 797 831 853 873 918 958 981 999 1044 1073 1101 1156 1160 1177 1192 1250 1258 1281 1298 1346 1387 1399 1407 1437 2212 2806 2869 2913 2917 2936 2947 2993 3007", "structure_Å": "C1 0.00 0.00 1.43; C2 -0.24 -1.42 1.58; C3 -0.78 -1.80 2.96; H4 -0.28 -1.18 3.73; H5 -0.58 -2.85 3.20; C6 -2.31 -1.55 2.94; H7 -2.80 -2.50 2.66; H8 -2.66 -1.29 3.95; C9 -2.80 -0.48 1.92; H10 -3.95 -0.72 1.89; C11 -2.70 0.99 2.14; H12 -3.62 1.41 2.58; C13 -1.47 1.51 2.87; H14 -1.44 1.08 3.89; H15 -1.57 2.60 3.00; C16 -0.16 1.22 2.16; H17 0.73 1.61 2.67; Ru(s) -0.12 1.68 0.03; Ru(s) 1.36 -0.73 0.07; Ru(s) -1.60 -0.72 0.11; Ru(s) -0.12 -2.98 0.08; Ru(s) -4.19 -0.71 0.01; Ru(s) -2.83 1.68 0.06"}, "run_times": ["a search for a fragment's poses with the learned potential PET-MAD (81 atoms): 452 s on 16 vCPUs (AMD EPYC).", "relaxations with a learned potential, and not DFT (81 atoms): 22 s on one shared H100.", "rev-vdW-DF2 relaxation of a slab, 3 runs (64 to 81 atoms): 29 to 327 s each on 16 vCPUs (AMD EPYC, Intel Xeon).", "rev-vdW-DF2 single point on a slab, with a search for lower electronic states, 3 runs (64 to 81 atoms): 18 to 358 s each on 16 vCPUs (AMD EPYC).", "r²SCAN+rVV10 single point on a slab, with a search for lower electronic states, 2 runs (64 to 81 atoms): 115 to 233 s each on 16 vCPUs (AMD EPYC, Intel Xeon).", "optB88-vdW single point on a slab, with a search for lower electronic states, 2 runs (64 to 81 atoms): 35 to 57 s each on 16 vCPUs (AMD EPYC).", "RPBE single point on a slab, with a search for lower electronic states, 2 runs (64 to 81 atoms): 31 to 72 s each on 16 vCPUs (AMD EPYC, Intel Xeon).", "rev-vdW-DF2 force constants of an adsorbate by finite differences in the DFT code, 3 runs (81 atoms): 786 to 1,610 s each on 16 vCPUs (Intel Xeon)."]}